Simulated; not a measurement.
{"formula": "Sn3As4", "space_group": "P-43m", "property": "Seebeck coefficient against doping and temperature", "of": {"carriers": "electrons"}, "method": {"name": "Boltzmann equation at a constant relaxation time, on HSE06's bands with spin–orbit coupling, as our own script fitted them to its levels and r²SCAN's", "program": "The DFT code and BoltzTraP2 26.3.1", "known_error": "In our tests on 16 doped crystals with gaps under 1 eV in r²SCAN, it missed 66 measured coefficients by 20 μV/K in the median, and nine in ten by under 70."}, "notes": ["BoltzTraP2 interpolated the bands from 214 k-points that symmetry leaves distinct, and misses further points near the edges by about 2 meV.", "Each mass is that of one parabolic band with as many electrons and the same conductivity or Seebeck coefficient. Those are of the electrons alone, and count the undoped crystal's own among them.", "While one sign of carrier conducts, the coefficient depends on how the relaxation time changes with energy, and not on its length. The second set of values has scattering in proportion to the density of states, which in doped crystals missed measurements by more, nearly always falling short, and sometimes had the wrong sign.", "Doping only moves the Fermi level in the static crystal's bands, which is crude at 10²¹ per cm³. Phonon drag and polarons are left out, and whether the crystal can be so doped or so heated isn't calculated."], "caution": "Some of these results are doubtful; see the notes after them.", "structure": {"cell": {"a": 5.777}, "sites": [["Sn", "3c", 0, 0.5, 0.5], ["As", "4e", 0.2141, 0.2141, 0.2141]], "relaxed_in": "r²SCAN+rVV10", "starting_structure": "a calculated one from the Materials Project"}, "values": {"net_doping_per_cm3": [1e+18, 1e+19, 1e+20, 1e+21], "seebeck_coefficient_microvolt_per_K": {"300 K": [-408, -232, -93, -34], "600 K": [-536, -342, -171, -66], "900 K": [-585, -413, -230, -97]}, "seebeck_coefficient_with_scattering_by_density_of_states_microvolt_per_K": {"300 K": [-277, -124, -48, -12], "600 K": [-423, -236, -94, -25], "900 K": [-497, -308, -139, -38]}, "conductivity_over_relaxation_time_1e18_per_ohm_m_s": {"300 K": [0.098, 0.96, 9.1, 73], "600 K": [0.091, 0.91, 8.7, 71], "900 K": [0.089, 0.85, 8.2, 69]}, "undoped_seebeck_coefficient_microvolt_per_K": {"600 K": -346, "900 K": -220}, "undoped_seebeck_coefficient_with_scattering_by_density_of_states_microvolt_per_K": {"600 K": -848, "900 K": -554}, "undoped_conductivity_over_relaxation_time_1e18_per_ohm_m_s": {"600 K": 0.00034, "900 K": 0.022}, "undoped_carriers_of_each_sign_per_cm3": {"600 K": 2600000000000000.0, "900 K": 1.7e+17}, "fermi_level_above_the_conduction_band_bottom_eV": {"300 K": [-0.04, 0.03, 0.14, 0.42], "600 K": [-0.16, -0.04, 0.12, 0.41], "900 K": [-0.31, -0.13, 0.07, 0.39]}, "conductivity_mass_in_electron_masses": {"300 K": [0.29, 0.29, 0.31, 0.39], "600 K": [0.31, 0.31, 0.32, 0.39], "900 K": [0.33, 0.33, 0.34, 0.41]}, "seebeck_mass_in_electron_masses": {"300 K": [0.51, 0.59, 0.71, 1.1], "600 K": [0.7, 0.71, 0.8, 1.1], "900 K": [0.82, 0.83, 0.89, 1.1]}, "highest_power_factor_over_relaxation_time_1e10_W_per_m_K2_s": {"300 K": 9.1, "600 K": 32, "900 K": 65}, "doping_at_that_power_factor_per_cm3": {"300 K": 5e+20, "600 K": 6e+20, "900 K": 9e+20}, "seebeck_coefficient_at_that_power_factor_microvolt_per_K": {"300 K": -48, "600 K": -84, "900 K": -103}, "with_a_coefficient_of_at_least_100_microvolt_per_K": {"highest_power_factor_over_relaxation_time_1e10_W_per_m_K2_s": {"300 K": 7.9, "600 K": 32}, "doping_at_that_power_factor_per_cm3": {"300 K": 8e+19, "600 K": 4e+20}, "seebeck_coefficient_at_that_power_factor_microvolt_per_K": {"300 K": -104, "600 K": -100}}, "gap_of_these_bands_eV": 1.09}, "ground_state": {"method": "r²SCAN+rVV10", "program": "dft", "energy_above_hull_meV_per_atom": 14, "magnetic_order": "none"}, "notes_on_the_results": {"notes": ["The bands are r²SCAN's, corrected by a fit to HSE06's own levels at 34 k-points. Near the edges the fit misses a point that is left out of it by about 6 meV, on average.", "The bands have a gap of 1.09 eV, against a gap of 0.84 eV in r²SCAN with spin–orbit coupling.", "Within 0.3 eV of their bottom, the conduction bands have minima at Γ (one valley), at Γ (one valley, shared by 2 bands, 0.05 eV higher), at R (one valley, shared by 2 bands, 0.21 eV higher) and at R (one valley, 0.28 eV higher). Valleys with a barrier of under 15 meV between them count as one.", "The undoped crystal's own electrons and holes change the coefficient by 10 μV/K or more up to 10¹⁸ per cm³ at 900 K, and the second set's often at heavier doping and lower temperature too. Those values hang on the gap, and on giving electrons and holes the same relaxation time.", "The undoped values hang on the gap, and the coefficient above all on the assumption that electrons and holes have the same relaxation time. At 600 K they hold only for a perfect crystal, since a real one's defects can outnumber so few carriers. At 600 K the coefficient can be tens of μV/K off, since the sums count no state over 18 kT from the Fermi level. At 300 K the gap is too wide for the sums to give them.", "The highest power factor is sought among the dopings of 10¹⁷ to 10²¹ per cm³ that give the coefficient the carriers' own sign, and leave the Fermi level within 0.5 eV of the gap. At 300 and 600 K its coefficient is under 100 μV/K in size, so the carriers' own conduction of heat would leave a poor thermoelectric.", "The remaining notes are on the crystal's structure and ground state.", "At its size, the gap in r²SCAN+rVV10 is typically 20 to 40% too narrow, by our tests, and can be under half the real one."]}, "run_times": {"this_property": ["r²SCAN single point, 2 runs (7 atoms): 6 s (54 k-points) and 8 s (256 k-points) on 4 vCPUs (AMD EPYC).", "r²SCAN single point with band energies, 3 runs (7 atoms, 108 k-points): from 7 s (bands at 9 k-points) to 11 s (bands at 49 k-points) on 4 vCPUs (AMD EPYC), summing to 25 s.", "r²SCAN+SOC single point with band energies, 3 runs (7 atoms, 5×5×5 k-mesh): from 9 s (bands at 19 k-points) to 30 s (bands at 131 k-points) on 16 vCPUs (AMD EPYC), summing to 66 s.", "r²SCAN+SOC single point with band energies, 3 runs (7 atoms, 5×5×5 k-mesh): from 15 s (bands at 4 k-points) to 23 s (bands at 12 k-points) on 4 vCPUs (AMD EPYC), summing to 54 s.", "Gaussian-process model of a hybrid's correction to the bands, 3 runs: 2 s each on 4 vCPUs, summing to 6 s.", "HSE06+SOC single point with band energies, 2 runs (7 atoms, 3×3×3 k-mesh, light settings): 69 s (bands at 12 k-points) and 89 s (bands at 18 k-points) on 16 vCPUs (AMD EPYC).", "BoltzTraP2, band interpolation and Boltzmann transport (7 atoms, 22 bands, 214 irreducible k-points): 11 s on 4 vCPUs (Intel Xeon).", "BoltzTraP2, band interpolation and search for valleys (7 atoms, 22 bands, 214 irreducible k-points): 11 s on 4 vCPUs (Intel Xeon).", "Together these used 68 vCPU-minutes."]}}